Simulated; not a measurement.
{"formula": "SiO2", "space_group": "I-42d", "property": "lattice thermal conductivity", "of": {"temperature_K": 300}, "method": {"name": "the phonons' Boltzmann equation with three-phonon, four-phonon and isotope scattering, and wave-like tunnelling between branches, on forces from r²SCAN", "program": "The DFT code, and phono3py 4.13, with our own scripts for the force constants, the four-phonon rates and the isotopes' scattering", "known_error": "In our test of r²SCAN near 300 K on 44 crystals that are bonded in three dimensions, it lay typically 13% above single crystals' measured values and 50% above polycrystals', and one in ten was off by a factor of 2. Our first tests had four-phonon rates from the quartic constants alone. With this record's method, on r²SCAN's or r²SCAN+rVV10's forces from the DFT code, 68 crystals' conductivities near 300 K lay a median of 12% above their measured values, and missed them by a factor of 1.3 on average. Most of those have no molecular ion."}, "notes": ["The conductivity is a mean over directions, for the perfect lattice as it is at 0 K, whether or not that survives to this temperature.", "The force constants were fitted to the forces in 156 randomly displaced supercells, with Born charges found by perturbation theory with r²SCAN.", "The strongest bonds set the cubic forces' share, which says little of a loosely held atom.", "The carriers' medians are weighted by the heat that each mode carries, and that of the free path needn't be the product of the other two. These medians follow whichever modes still carry the heat, so more scattering can raise them.", "Branches are counted from the lowest at each wavevector.", "The phonons' mesh has 2,178 wavevectors, and a listed mode's share of the heat is that of all its equivalent wavevectors together. The modes nearest Γ also stand for the longer waves that the mesh misses, so their shares, and those of the lowest frequencies, depend on the mesh.", "Tunnelling between branches is in the conductivity, and is left out of the shares of the heat and of the medians. Tunnelling isn't calculated again for any figure in grains, with one isotope or without four-phonon scattering.", "The grains' walls are taken to scatter every phonon.", "Wavevectors q are in the reciprocal axes of the conventional cell.", "The remaining notes are on the crystal's structure and ground state.", "A real form can lie above another if it is made at high pressure or temperature. DFT can also misrank two forms, as r²SCAN puts rutile above anatase, and hcp Co above bcc.", "The gap in r²SCAN is typically 20 to 30% too narrow, by our tests."], "caution": "The crystal's structure or ground state is in some doubt; see the notes after the results.", "structure": {"cell": {"a": 4.951, "c": 7.315}, "sites": [["Si", "4a", 0, 0, 0], ["O", "8d", 0.0972, 0.25, 0.125]], "relaxed_in": "r²SCAN", "starting_structure": "a calculated one from the Materials Project"}, "values": {"conductivity_W_per_m_K": 16, "conductivity_by_axis_W_per_m_K": {"a": 18, "b": 18, "c": 14}, "isotopically_pure_conductivity_W_per_m_K": 16, "conductivity_in_100_nm_grains_W_per_m_K": 13, "lattice_thermal_diffusivity_mm2_per_s": 9.9, "isochoric_heat_capacity_MJ_per_m3_K": 1.64, "heat_carriers": {"median_free_path_nm": null, "median_speed_km_per_s": 5.8, "median_lifetime_ps": null, "percent_of_heat_capacity_that_carries_half_the_heat": null}, "frequency_below_which_heat_is_carried_cm-1": {"50%": 115, "90%": 310}, "percent_of_heat_by_frequency_cm-1": {"0 to 50": 10, "50 to 100": 31, "100 to 150": 23, "150 to 200": 14, "200 to 250": 8, "250 to 300": 4, "300 to 350": 3, "350 to 400": 2, "400 to 450": 1, "over 450": 4}, "percent_of_heat_by_branch": {"1": 22, "2": 32, "3": 26, "4": 5, "5": 4, "6": 3, "7 to 18": 8}, "modes_that_carry_the_most_heat": [{"branch": 3, "at": "q = (0, 0, 1/9)", "equivalent_wavevectors": 2, "frequency_cm-1": 33, "speed_km_per_s": 6.6, "lifetime_ps": null, "percent_of_heat": null}, {"branch": 3, "at": "q = (1/11, 0, 0)", "equivalent_wavevectors": 4, "frequency_cm-1": 40, "speed_km_per_s": 6.4, "lifetime_ps": null, "percent_of_heat": null}, {"branch": 2, "at": "q = (1/11, 0, 1/9)", "equivalent_wavevectors": 8, "frequency_cm-1": 31, "speed_km_per_s": 4.4, "lifetime_ps": null, "percent_of_heat": null}, {"branch": 3, "at": "q = (1/11, 0, 1/9)", "equivalent_wavevectors": 8, "frequency_cm-1": 48, "speed_km_per_s": 6.4, "lifetime_ps": null, "percent_of_heat": null}, {"branch": 2, "at": "q = (1/11, 0, 2/9)", "equivalent_wavevectors": 8, "frequency_cm-1": 51, "speed_km_per_s": 5.1, "lifetime_ps": null, "percent_of_heat": null}, {"branch": 2, "at": "q = (1/11, 0, 0)", "equivalent_wavevectors": 4, "frequency_cm-1": 22, "speed_km_per_s": 4.0, "lifetime_ps": null, "percent_of_heat": null}, {"branch": 3, "at": "q = (2/11, 1/11, 1/9)", "equivalent_wavevectors": 16, "frequency_cm-1": 85, "speed_km_per_s": 6.4, "lifetime_ps": null, "percent_of_heat": null}, {"branch": 2, "at": "q = (1/11, 1/11, 1/9)", "equivalent_wavevectors": 8, "frequency_cm-1": 49, "speed_km_per_s": 4.9, "lifetime_ps": null, "percent_of_heat": null}], "heat_capacity_weighted_anharmonic_linewidth_percent_of_frequency": 1.9, "cubic_forces_at_classical_thermal_displacements_percent_of_harmonic": 12, "four_phonon_percent_of_heat_carrying_phonons_scattering": 10, "tunnelling_percent_of_conductivity": 3}, "measured": ["Measured on SiO2 (amorphous, fused quartz): thermal conductivity 1.38 W/(m K) (300 K).", "Measured on SiO2 (phase not stated): thermal conductivity 6.21 W/(m K) (single crystal, in the basal plane, 300 K).", "Measured on SiO2 (quartz, P3121): thermal conductivity 10 W/(m K) (single crystal, along c, 300 K).", "Measured on SiO2 (amorphous, fused quartz glass): thermal conductivity 1.4 W/(m K).", "Measured on SiO2 (P3221): thermal conductivity 6.21 W/(m K) (in the basal plane, 300 K, TPRC recommended value from measurements).", "Measured on SiO2 (α-quartz, P3121): thermal conductivity 8.8 W/(m K) (single crystal, along c, 350 K).", "Measured on SiO2 (amorphous, vitreous silica): thermal conductivity 1.38 W/(m K) (298 K).", "Measured on SiO2 (α-quartz, P3121): thermal conductivity 6.23 W/(m K) (single crystal, in the basal plane, 323 K).", "Measured on SiO2 (hexagonal): thermal conductivity 13 W/(m K) (along c, 298 K)."], "ground_state": {"method": "r²SCAN", "program": "dft", "energy_above_hull_meV_per_atom": 6, "magnetic_order": "none"}, "notes_on_the_results": {"notes": ["The isotopes' scattering is by Tamura's formula, with each atom's density of modes from our own sum over 55,555 wavevectors, in place of phono3py's widths.", "The four-phonon rates are our own sum of the golden rule. Beside the quartic constants, their amplitude has the cubic ones in second order, which cancel much of the quartic term where stiff bonds swing.", "Resonances, which the three-phonon rates already count, are subtracted from the four-phonon ones, and a rate that then falls below zero is set to zero.", "In a piezoelectric crystal single modes' lifetimes are sensitive to the dynamical quadrupoles, which are left out. So the listed modes have no lifetimes or shares of the heat, and only the speed is given for the carriers.", "The conductivity would be 13% higher without four-phonon scattering, and 8% lower in the relaxation-time approximation.", "Our own correction for the longest sound waves, which phono3py's mesh samples poorly, gives 3% of the conductivity.", "A separate calculation of its harmonic spectrum, by frozen waves, found no imaginary mode at its own wavevectors.", "The remaining notes are on the crystal's structure and ground state.", "The crystal lies 6 meV per atom above another structure of this formula, a measured one (COD 9005017) in space group P3_221."]}, "run_times": {"this_property": ["Drawing of randomly displaced supercells: 1 s on 4 vCPUs (Intel Xeon).", "r²SCAN single point, 160 runs: from 4 s (18 atoms, 12 k-points) to 11 s (30 atoms, 12 k-points) on 4 vCPUs (AMD EPYC), summing to 19 min.", "r²SCAN DFPT permittivity and Born charges with their ground state (6 atoms, 5×5×5 k-mesh, 5×5×5 k-mesh for the density and further k-points of its own for the field's response): 7 s on 4 vCPUs (AMD EPYC).", "phono3py and our own script, phonon Boltzmann transport with three-phonon scattering and randomly sampled four-phonon processes, after a fit of force constants to given forces (6 atoms, 2,178 three-phonon q-points): 9.9 min on 16 vCPUs (AMD EPYC).", "Together these used 3.9 vCPU-hours."]}}